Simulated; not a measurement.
{"formula": "YAgIn2", "space_group": "P4/mmm", "property": "optical response and colour of a metal", "method": {"name": "r²SCAN", "program": "dft", "known_error": "In our tests on 21 metals, its reflectance near 633 nm missed the measured one by 4 percentage points in the median, but by 19 to 28 in copper, TiN and AuAl₂, and in an earlier test by 38 in VN."}, "notes": ["The spectrum is that of independent particles, without local fields or spin–orbit coupling. The free electrons' damping isn't calculated, but taken as 0.1 eV. The transitions between bands are smeared by 0.1 eV, and their lifetimes, which would smooth peaks and dips, are left out.", "A reflectance is a flat surface's at normal incidence, and the colour is that of its mirror reflection in daylight. They and ε are means over polarisations. The film is free-standing and has that mean ε, and the sunlight is AM1.5G. The sphere is far smaller than the wavelength, and a value for a range is a mean over photon energy.", "r²SCAN puts the filled d bands of Ag too high, so any transitions from them begin too low, in a true metal by some tenths of an eV.", "The lowest plasmon is taken as the first energy at which ε₁ rises through zero with an ε₂ under 2, or under 5 if that zero is sharp. The strongest peak of energy loss can lie far higher. Over 8 eV ε₁ often grazes zero, so the plasmon can be many eV wide, and another zero could have counted. Its energy hasn't been tested against measurement."], "caution": "The crystal's structure or ground state is in some doubt; see the notes after the results.", "values": {"unscreened_plasma_energy_of_free_electrons_eV": 5.79, "least_unscreened_plasma_energy_over_polarisations_eV": 5.2, "polarisation_of_plasmon_and_onset": "across c", "lowest_plasmon_eV": 11.94, "interband_onset_eV": null, "reflectance_percent": {"450 nm": 62, "550 nm": 63, "633 nm": 60, "650 nm": 60}, "permittivity_at_633_nm": {"ε1": -5.0, "ε2": 23}, "interband_ε2": {"0.5 eV": 33, "0.75 eV": 32, "1 eV": 25, "1.25 eV": 21, "1.5 eV": 23, "2 eV": 23, "3 eV": 9.2, "5 eV": 7.4}, "plasmonic_quality_−ε1/ε2_at_633_nm": 0.22, "colour_CIELAB": {"L*": 83, "a*": -2, "b*": 1, "C*": 2}, "sunlight_absorbed_by_an_opaque_piece_percent": 36, "daylight_through_a_10_nm_film_percent": 21, "width_of_hyperbolic_range_eV": 0.0, "absorption_of_a_small_sphere_in_water_um2_per_um3": {"400 to 700 nm": 17, "700 to 1350 nm": 5.8}, "mean_interband_ε2_from_800_to_2500_nm": 27}, "structure": {"cell": {"a": 4.525, "c": 4.518}, "sites": [["Y", "1a", 0, 0, 0], ["Ag", "1c", 0.5, 0.5, 0], ["In", "2e", 0, 0.5, 0.5]], "relaxed_in": "r²SCAN", "starting_structure": "a calculated one from the Alexandria database"}, "ground_state": {"method": "r²SCAN", "program": "dft", "energy_above_hull_meV_per_atom": 50, "magnetic_order": "none"}, "notes_on_the_results": {"notes": ["The free electrons' plasma energy is 5.79 eV (6.1 across c and 5.2 along c). The plasmon is given for light polarised across c, where the crystal conducts best. With the transitions between bands, the lowest plasmon lies at 11.94 eV, where that polarisation's ε₁ rises through zero and ε₂, with the free electrons' part, is 0.55.", "Up to 8 eV, the mean ε₂ of the transitions between bands has a local peak of 35 at 0.6 eV. For light polarised across c, the ε₂ of the transitions between bands is already over 1 at 0.3 eV, the lowest energy that is looked at, so no onset is given. A clear window, in which it stays under 1 just above the plasmon, is looked for only where the plasmon lies under 5 eV.", "At 633 nm, by axis, ε is −8.4 + 24i across c and 1.6 + 21i along c. Depending on the polarisation, it reflects 64% across c and 53% along c, a contrast of 11 points.", "The absorption of a small sphere of it in water has no strong, clear peak between 0.5 and 5 eV, but rises to 73 μm² per μm³ by 5 eV. The sphere's plasmon needs ε₁ near −3.5 and a small ε₂.", "From 1.59 eV to 2.04 eV, ε₁ is negative for one polarisation and positive for another. But to count as hyperbolic it has to be larger in size than ε₂ in both, and no such range is 0.05 eV wide. Within that stretch it comes nearest at 1.80 eV, where ε is −8.2 + 26i across c and 4.2 + 18i along c.", "The remaining notes are on the crystal's structure and ground state.", "Another structure of this formula, one from Alexandria in space group I4/mmm, lies 47 meV per atom below the crystal."]}, "run_times": {"this_property": ["r²SCAN single point with independent-particle optics (4 atoms, 640 k-points, 320-point k-mesh for the optics, 62 bands, k·p interpolation between the k-points): 25 s on 4 vCPUs (AMD EPYC)."]}}